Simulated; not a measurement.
{"formula": "Sr2MgSbAs", "space_group": "Cmc2_1", "property": "spin–orbit splittings at the band edges", "method": {"name": "r²SCAN with spin–orbit coupling", "program": "dft", "known_error": "In our tests on 11 semiconductors with no atom heavier than tellurium, r²SCAN's split-off energies were typically 5% under the measured ones (in Carrier and Wei, arXiv:cond-mat/0403409), while its gaps are usually too narrow, and its spin splittings have had only one test against measurement (Sakano et al., arXiv:1205.3005)."}, "notes": ["The bands, and so the gap, were made self-consistent with spin–orbit coupling, with no atom moved.", "Coordinates of k are in the reciprocal axes of the conventional cell.", "The remaining notes are on the crystal's structure and ground state.", "The gap in r²SCAN+rVV10 is typically 20 to 30% too narrow, by our tests."], "structure": {"cell": {"a": 4.555, "b": 17.025, "c": 8.041}, "sites": [["Sr", "4a", 0, 0.0393, 0], ["Sr", "4a", 0, 0.2129, 0.3603], ["Mg", "4a", 0, 0.403, 0.1572], ["Sb", "4a", 0, 0.4332, 0.7966], ["As", "4a", 0, 0.1697, 0.7377]], "relaxed_in": "r²SCAN+rVV10", "starting_structure": "a calculated one from the Open Quantum Materials Database"}, "values": {"r²SCAN_gap_without_the_coupling_eV": 1.24, "r²SCAN_gap_with_the_coupling_eV": 1.15, "valence_top_at": "near k = (0.01, 0.01, 0)", "conduction_bottom_at": "zone-boundary point k = (0, 1, 0)", "valence_spin_splitting_meV": 21, "valence_spin_splitting_coefficient_α_eV_Å": 0.55, "conduction_spin_splitting_meV": 0, "conduction_spin_splitting_coefficient_α_eV_Å": 0.09}, "ground_state": {"method": "r²SCAN+rVV10", "program": "dft", "energy_above_hull_meV_per_atom": 5, "magnetic_order": "none"}, "notes_on_the_results": {"notes": ["Without the coupling, the valence edge at Γ has three levels within 259 meV. With it, the second pair of levels there lies 214 meV lower than the first, and the third 460 meV lower. The closest fit to one threefold level has a split-off energy of 303 meV. That doesn't count as a value, since without the coupling another level lies 427 meV lower, and the coupling here may be strong enough to mingle the two.", "Without the coupling, the conduction edge isn't a threefold level that lies clear of the other bands, so it gets no split-off energy.", "Spins at the valence edge: the band's two branches lie 21 meV apart. The edge lies 0.020 Å⁻¹ from Γ, where time reversal makes them meet, and 3.5 meV higher than the band there. Near Γ they part by 2αk, with a linear coefficient α of 0.55 eV Å along [1 0 0], 0.09 along [0 1 0], and next to nothing at right angles to both. The spins keep mostly to one axis, along [0 1 0]. Their component along it makes up 98% of their squared length, with each direction of k weighted by its splitting squared. Rashba's pattern makes up 36% of the spins' squared length, with the same weights.", "Spins at the conduction edge: the band's two branches lie within 1 meV of each other. Near the zone-boundary point k = (0, 1, 0) they part by 2αk, with a linear coefficient α of 0.09 eV Å along [1 0 0] and next to nothing across it. The spins keep mostly to one axis, along [0 1 0]. Their component along it makes up 92% of their squared length, with each direction of k weighted by its splitting squared. Rashba's pattern makes up 77% of the spins' squared length, with the same weights."]}, "run_times": {"this_property": ["r²SCAN single point, 2 runs (10 atoms): 10 s (45 k-points) and 23 s (144 k-points) on 4 vCPUs (AMD EPYC).", "r²SCAN single point with band energies, 2 runs (10 atoms, 45 k-points): 16 s (bands at 17 k-points) and 68 s (bands at 62 k-points) on 4 vCPUs (AMD EPYC).", "r²SCAN+SOC single point with band energies (10 atoms, 45 k-points, with a search for the band edges over many further k-points): 50 s on 16 vCPUs (AMD EPYC).", "Together these used 21 vCPU-minutes."]}}